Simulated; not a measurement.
{"formula": "SrSeF6", "space_group": "Fm-3m", "property": "relaxed structure and formation energy", "method": {"name": "r²SCAN", "program": "dft", "known_error": "On oxides and halides in our tests, it missed measured formation enthalpies by 0.07 eV per atom and volumes by 1% on average. Its competing phases and elements may have used any of our builds. Put on one zero, their energies agreed within 0.13 meV per atom in nine of ten, but about one magnetic run in fifty ended in another state."}, "notes": ["A learned potential took the relaxation's first steps, and DFT finished it. No distortion of lower symmetry was looked for, except any that an order of spins or orbitals brings, so the crystal may be unstable against one.", "The hull is built from a list of measured and predicted phases of these elements, in the same method. Most of those were relaxed by a learned potential and then loosely by DFT, which in a few left the potential's cell as it was.", "The formation energy is relative to fcc Sr (ferromagnetic in r²SCAN, unlike the real metal; the moments lower that metal by about 8 meV per Sr atom), trigonal Se and F₂ molecules.", "Our list of phases has no other structure of this formula, so none was compared.", "The gap of a halide in r²SCAN is typically 25 to 35% too narrow, by our tests."], "structure": {"cell": {"a": 8.703}, "sites": [["Sr", "4a", 0, 0, 0], ["Se", "4b", 0.5, 0.5, 0.5], ["F", "24e", 0.2773, 0, 0]], "relaxed_in": "r²SCAN", "before_relaxation": {"source": "a calculated one, made by putting other elements into a structure from the Materials Project or the Crystallography Open Database and relaxing it with the learned potential PET-OMat", "space_group": "Fm-3m", "cell": {"a": 8.787}, "sites": [["Sr", "4a", 0, 0, 0], ["Se", "4b", 0.5, 0.5, 0.5], ["F", "24e", 0.2771, 0, 0]]}}, "values": {"formation_energy_eV_per_atom": -2.6, "energy_above_hull_meV_per_atom": 116, "cohesive_energy_eV_per_atom": 3.8, "band_gap_eV": 4.97, "gap_is_direct": true, "least_direct_gap_eV": 4.97, "density_g_per_cm3": 2.83, "volume_Å3_per_atom": 20.6, "magnetic_order": "none", "dimensions_of_bonding": 3, "is_polar": false, "nearest_neighbours_Å": {"Se–F": 1.94, "Sr–F": 2.41}, "neighbours": {"Sr": "6 F at 2.41 Å [SrF₆ octahedron]", "Se": "6 F at 1.94 Å [SeF₆ octahedron]", "F": "1 Se at 1.94 Å and 1 Sr at 2.41 Å"}, "lowest_mixture_of_other_formulas": [{"formula": "SeF4", "space_group": "P2_12_12_1", "share_of_atoms": 0.625, "formation_energy_eV_per_atom": -1.802, "structure_is_from": "the Materials Project"}, {"formula": "SrF2", "space_group": "Fm-3m", "share_of_atoms": 0.375, "formation_energy_eV_per_atom": -4.24, "structure_is_from": "the Materials Project"}], "energy_above_that_mixture_meV_per_atom": 116}, "notes_on_the_results": {"notes": ["Through its 6 F, Sr shares corners with 6 Se. Through its 6 F, Se shares corners with 6 Sr.", "No moments survive from a start with parallel spins.", "The band gap is direct, at L."]}, "run_times": {"relaxation_and_ground_state": ["r²SCAN single point, 2 runs (8 atoms): 5 s (4×4×4 k-mesh, spin-polarised) and 5 s (6×6×6 k-mesh) on 4 vCPUs.", "r²SCAN relaxation (8 atoms, 4×4×4 k-mesh, 5 steps): 7 s on 4 vCPUs (Intel Xeon 6975P-C).", "r²SCAN single point with band energies, 2 runs (8 atoms, 4×4×4 k-mesh): 8 s (bands at 32 k-points) and 8 s (bands at 12 k-points) on 4 vCPUs.", "Together these used 2.2 vCPU-minutes."]}}